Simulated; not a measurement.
{"formula": "BaHf(PO4)2", "space_group": "P-3m1", "property": "quasiparticle band gap", "method": {"name": "G₀W₀ from r²SCAN, without phonons or spin–orbit coupling, but for the values that name the coupling", "program": "dft", "known_error": "In our tests on 47 oxides of early transition metals, G₀W₀ from r²SCAN was nearly always too wide: by 0.3 eV on average against ten band gaps, and by 1.2 against 37 edges of absorption. With Ti, V or Cr that is probably partly because our basis is incomplete."}, "notes": ["For the gap with spin–orbit coupling, each band edge is moved as the coupling moves it in r²SCAN.", "Excitons absorb light below this gap: by some tens of meV in a covalent semiconductor, by up to several tenths of an eV in an oxide, and by 1 to 4 eV where molecular ions or separate groups, such as NO₂⁻ or VO₄³⁻, hold them.", "The DFT code gives the quasiparticle levels, and our own scripts extrapolate them in plane waves and k-points and interpolate them onto a denser mesh of k-points."], "caution": "Some of these results are doubtful; see the notes after them.", "structure": {"cell": {"a": 5.263, "c": 7.517}, "sites": [["Ba", "1a", 0, 0, 0], ["Hf", "1b", 0, 0, 0.5], ["P", "2d", "1/3", "2/3", 0.256], ["O", "2d", "1/3", "2/3", 0.0559], ["O", "6i", 0.1752, 0.8248, 0.3292]], "relaxed_in": "r²SCAN", "starting_structure": "a calculated one from the Materials Cloud three-dimensional crystals database, as copied in the data set Massive Atomic Diversity"}, "values": {"band_gap_eV": 7.72, "gap_type": "indirect, but nearly direct", "valence_top_at": "A", "conduction_bottom_at": "Γ", "least_direct_gap_eV": 7.81, "least_direct_gap_at": "Γ", "numerical_error_eV": 0.09, "quasiparticle_weight_at_valence_top": 0.79, "quasiparticle_weight_at_conduction_bottom": 0.85, "gap_between_the_same_states_in_r²SCAN_eV": 5.12, "gap_between_the_same_states_with_bare_exchange_eV": 15.5, "band_gap_with_spin_orbit_eV": 7.7, "least_direct_gap_with_spin_orbit_eV": 7.76}, "ground_state": {"method": "r²SCAN", "program": "dft", "energy_above_hull_meV_per_atom": 8, "band_gap_eV": 5.11, "band_gap_with_spin_orbit_eV": 5.09, "magnetic_order": "none"}, "notes_on_the_results": {"notes": ["In r²SCAN the valence-band top is at K, where G₀W₀'s band is too near its own top to tell which is higher.", "On 36 k-points, with the screening and the empty bands cut off at 100 eV, G₀W₀'s gap is an unconverged 7.26 eV. Extrapolating the mesh, from 18 and 36 points, changes that by −0.01 eV. Extrapolating the basis, by runs with harder PAW files and cutoffs of up to 260 eV on a coarser mesh, and by a remainder that is fitted to higher cutoffs in small cells, changes it by +0.47 eV. The numerical error is about ±0.09 eV, mostly from the basis.", "Leaving out phonons usually makes so wide a gap wider than the real one, but G₀W₀ itself can fall short here, and the two errors then partly cancel: against measured gaps with the phonons' narrowing removed, G₀W₀ from r²SCAN was 0.3 eV too narrow in MgO and 0.9 in LiF.", "The remaining notes are on the crystal's structure and ground state.", "The crystal lies 8 meV per atom above another structure of this formula, one from the Materials Project in space group C2/m."]}, "run_times": {"this_property": ["G₀W₀@r²SCAN quasiparticle energies with their ground state, 5 runs (12 atoms): from 10 s (6 k-points, 456 bands, 100 eV screening cutoff) to 40 s (6 k-points, 915 bands, 165 eV screening cutoff) on 4 vCPUs (AMD EPYC), summing to 1.8 min.", "G₀W₀@r²SCAN quasiparticle energies with their ground state (12 atoms, 6 k-points, 1,764 bands, 260 eV screening cutoff): 30 s on 16 vCPUs (AMD EPYC).", "r²SCAN single point with band energies (12 atoms, 75 k-points, bands at 6 k-points): 5 s on 4 vCPUs (AMD EPYC 9R45).", "r²SCAN+SOC single point with band energies (12 atoms, 75 k-points, with a search for the band edges over many further k-points): 6 s on 16 vCPUs (AMD EPYC).", "Together these used 17 vCPU-minutes."]}}